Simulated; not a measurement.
{"formula": "Sr3BiN", "space_group": "Pm-3m", "property": "point defect", "of": {"defect": "O on N's site"}, "method": {"name": "HSE06 supercell at one k-point, with the atoms held where r²SCAN+rVV10 left them after a search in PBEsol, and corrected for its size", "program": "VASP 6.6.1, with our DFT code for the band gap and the permittivities, and pydefect 0.10.1 for the correction", "known_error": "Twenty donors' levels were 0.13 eV from measured ones on average, but the eight deeper than 0.1 eV were 0.3 off and the worst 1.2."}, "notes": ["Charges from +1 to −1 were calculated, in a supercell of 50 atoms whose images lie 11.6 Å apart. There, at one mean-value k-point, away from Γ, VASP relaxed nine defect structures with PBEsol, and then, with r²SCAN+rVV10, the best at each charge that the defect held. A relaxation stops, often at its first step in the second functional, once it is predicted to gain under 4 meV more in the first or 8 meV in the second, and that gain is counted. One that runs out of steps may have up to 50 meV left. The size correction (after Kumagai and Oba) uses a static permittivity of 28.", "Only the nearest neighbours are listed, so longer bonds may be left out.", "A shallow level's depth isn't the hybrid's own, since the model takes its mass and permittivity from the study in r²SCAN.", "The remaining notes are on the crystal's structure and ground state.", "The ground state's two gaps alone don't show whether spin–orbit coupling has inverted the bands.", "Without spin–orbit coupling, the gap in r²SCAN+rVV10 of a compound of Pb, Bi or Po can be far wider than the real one, as it is in PbTe and Bi₂Te₃.", "With spin–orbit coupling a gap in r²SCAN+rVV10 is usually too narrow, unless the bands are inverted, so it needn't be nearer the real one than the gap without."], "caution": "Some of these results are doubtful; see the notes after them.", "structure": {"cell": {"a": 5.199}, "sites": [["Sr", "3c", 0, 0.5, 0.5], ["Bi", "1a", 0, 0, 0], ["N", "1b", 0.5, 0.5, 0.5]], "relaxed_in": "r²SCAN+rVV10", "starting_structure": "a calculated one from the Materials Project"}, "values": {"host_band_gap_eV": 0.92, "stable_charges": [1, 0], "transition_levels": [{"charges": "+1/0", "above_valence_band_eV": 0.92, "below_conduction_band_eV": 0.0, "kind": "shallow donor"}]}, "ground_state": {"method": "r²SCAN+rVV10", "program": "our DFT code", "energy_above_hull_meV_per_atom": 0, "magnetic_order": "none"}, "notes_on_the_results": {"notes": ["VASP then ran HSE06 on two of the defect's structures and on the perfect cell, with the atoms held. Those are the states that were stable in r²SCAN or might become so, and the hybrid hasn't tested any other charge. The valence-band top is the perfect cell's highest level, moved by r²SCAN's step from its k-point to the true top, and the gap of 0.9 eV is HSE06's by our DFT code. These values leave out spin–orbit coupling, which narrows the ground state's gap by 0.21 eV.", "As the Fermi level rises through the gap, the defect's charge goes from +1 to 0. (+1/0) is shallow: no deeper state of its electron was found, and a hydrogen-like model with a calculated band mass of 0.32 free-electron masses binds it by under 0.01 eV. No negative state was found to be stable in the gap.", "Counting from the valence-band top, the study from r²SCAN+rVV10's energies, in the same gap, has (+1/0) shallow, under 0.01 eV from the conduction-band bottom by a hydrogen-like model.", "At a charge of +1, it has 6 Sr at 2.64 Å, where N had 6 Sr at 2.60 Å.", "In HSE06 some of the charge is in a band at a charge of 0, so that state is left out.", "At a charge of −1 the extra electrons spread widely from each of the search's usual starting structures that settled in PBEsol, whose conduction band lies too low. So three distorted starting structures were relaxed again at a k-point where that band lies 0.49 eV higher. None gave a settled structure with those electrons localised in the gap. A DX centre isn't ruled out.", "These further numbers aren't settled. A state at a charge of 0 isn't counted, since some of the charge is in a band. If it is counted, then by HSE06's own states, at +1 and 0, (+1/0) lies 0.31 eV inside the conduction band. The energy of so spread an electron depends on the cell. At its one k-point, the perfect crystal's lowest empty level lies 0.50 eV above the conduction-band bottom, and the electron gains up to 0.09 eV by exchange with itself.", "The remaining notes are on the crystal's structure and ground state.", "Learned potentials relaxed some other structures of this formula and put them higher, and DFT didn't calculate them, so one may still be lower."]}, "run_times": {"this_property": ["Our DFT code, r²SCAN single point, 2 runs (5 atoms): 5 s (54 k-points) and 6 s (256 k-points) on 4 vCPUs (AMD EPYC).", "Our DFT code, r²SCAN single point with band energies, 3 runs (5 atoms): from 5 s (256 k-points, bands at 2 k-points) to 10 s (256 k-points, bands at 44 k-points) on 4 vCPUs (AMD EPYC), summing to 21 s.", "Our DFT code, HSE06 single point (5 atoms, 108 k-points): 14 s on 16 vCPUs (AMD EPYC).", "Our DFT code, r²SCAN DFPT Γ-point phonons, permittivity and Born charges with their ground state (5 atoms, 256 k-points, 2,048-point k-mesh for the density and further k-points of its own for the field's response): 26 s on 16 vCPUs (AMD EPYC).", "pydefect, finite-size charge corrections, 9 runs: 2 to 3 s each on 4 vCPUs (AMD EPYC), summing to 24 s.", "Its runs, timed or not, include those on the perfect crystal, and the semilocal search for the defect's structures."]}}